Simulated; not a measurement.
{"formula": "Sr2DySbO6", "space_group": "P2_1/c", "property": "band gap", "method": {"name": "HSE06, without phonons or spin–orbit coupling, but for the values that name the coupling", "program": "our DFT code"}, "notes": ["Real 4f levels can lie within the gap, and absorb light below it.", "Coordinates of k are in the reciprocal axes of the conventional cell.", "The remaining notes are on the crystal's structure and ground state.", "Dy is calculated as trivalent, with its 4f electrons held in the core, so their moment and levels are left out. Its PAW file is pslibrary's, regenerated with an added f projector that was set by agreement with VASP.", "The ground state's values with spin–orbit coupling are our DFT code's without it, plus the changes that VASP finds in r²SCAN, since our DFT code can't add it with our PAW files that hold 4f electrons in the core."], "caution": "Some of these results are doubtful; see the notes after them.", "structure": {"cell": {"a": 5.815, "b": 5.865, "c": 10.07, "beta": 125.04}, "sites": [["Sr", "4e", 0.2583, 0.0329, 0.7505], ["Dy", "2a", 0, 0, 0], ["Sb", "2d", 0.5, 0, 0.5], ["O", "4e", 0.1894, 0.02, 0.2651], ["O", "4e", 0.2683, 0.7007, 0.039], ["O", "4e", 0.3437, 0.2279, 0.0413]], "relaxed_in": "r²SCAN", "starting_structure": "a calculated one from the Materials Project"}, "values": {"band_gap_eV": 5.7, "gap_type": "indirect", "valence_top_at": "zone-boundary point k = (0.5, 0, 0)", "conduction_bottom_at": "Γ", "least_direct_gap_eV": 5.79, "least_direct_gap_at": "Γ", "band_gap_with_spin_orbit_eV": 5.7, "least_direct_gap_with_spin_orbit_eV": 5.79}, "ground_state": {"method": "r²SCAN", "program": "our DFT code", "energy_above_hull_meV_per_atom": 0, "band_gap_eV": 4.72, "band_gap_with_spin_orbit_eV": 4.72, "magnetic_order_without_4f_moments": "none"}, "notes_on_the_results": {"notes": ["Spin–orbit coupling doesn't change the gap in VASP's r²SCAN on this structure, and so is taken not to change HSE06's. That is only an estimate. The least direct gap with it is estimated in the same way. The coupling can't be added in our DFT code, since our PAW files with 4f electrons in the core are only scalar-relativistic.", "The remaining notes are on the crystal's structure and ground state.", "Learned potentials relaxed some other structures of this formula and put them higher, and DFT didn't calculate them, so one may still be lower."], "on_the_method": {"known_error": "In our tests on crystals other than halides to which it gave 4 to 6 eV, HSE06 missed 14 measured band gaps by 0.4 eV on average, nearly always too narrow, and 28 edges of absorption by as much, either way."}}, "run_times": {"this_property": ["Our DFT code, HSE06 single point with band energies (20 atoms, 24 k-points, bands at 5 k-points): 2.0 min on 16 vCPUs (AMD EPYC)."]}}